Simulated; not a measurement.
{"formula": "Y4SeS3", "space_group": "Pm-3m", "property": "plasma frequency and Fermi velocity", "method": {"name": "r²SCAN", "program": "The DFT code and BoltzTraP2 26.3.1", "known_error": "In our tests on 28 metals, its plasma frequencies missed the measured ones by 13% in the median and were mostly too high, most of all in the magnets Fe and FeSn, at 1.7 and 2.6 times the measured."}, "notes": ["BoltzTraP2 interpolated the bands from 330 irreducible k-points. The sums over the Fermi surface are at 300 K, without spin–orbit coupling. The plasma frequency is Drude's, unscreened. All electrons are taken to have one mean free path λ, which isn't calculated. Correlations that make electrons heavier are left out."], "structure": {"cell": {"a": 5.589}, "sites": [["Y", "1a", 0, 0, 0], ["Y", "3c", 0, 0.5, 0.5], ["Se", "1b", 0.5, 0.5, 0.5], ["S", "3d", 0.5, 0, 0]], "relaxed_in": "r²SCAN", "starting_structure": "a calculated one from the Alexandria database"}, "values": {"plasma_frequency_eV": 6.5, "rms_fermi_velocity_1e5_m_per_s": 8.72, "resistivity_times_mean_free_path_1e-16_ohm_m2": 10.6}, "ground_state": {"method": "r²SCAN", "program": "dft", "energy_above_hull_meV_per_atom": 31, "magnetic_order": "none"}, "notes_on_the_results": {"notes": ["On their own k-mesh, these sums have 0.46 states per eV and atom at the Fermi level.", "The remaining notes are on the crystal's structure and ground state.", "The crystal lies 31 meV per atom above another structure of this formula, one from Alexandria in space group P6_3/mmc."]}, "run_times": {"this_property": ["r²SCAN single point with band energies, 3 runs (8 atoms, 256 k-points): from 11 s (bands at 28 k-points) to 14 s (bands at 140 k-points) on 4 vCPUs (Intel Xeon), summing to 39 s.", "r²SCAN single point with band energies, 4 runs (8 atoms, 256 k-points): from 6 s (bands at 330 k-points) to 10 s (bands at 320 k-points) on 16 vCPUs, summing to 33 s.", "BoltzTraP2, band interpolation and Boltzmann transport, 4 runs (8 atoms, 6 bands): from 12 s (140 irreducible k-points) to 17 s (330 irreducible k-points) on 4 vCPUs (Intel Xeon), summing to 58 s.", "Together these used 15 vCPU-minutes."]}}